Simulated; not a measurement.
{"formula": "YSc12Zr5", "space_group": "C2/m", "property": "orbital make-up of the electronic states", "method": {"name": "r²SCAN, with Löwdin's projections of the states", "program": "our DFT code", "known_error": "In our tests on 61 crystals, our DFT code and VASP agreed within 0.05 eV on a centre and 1 point on a share nine times in ten, but another choice of orbitals often changes a share by 10 to 60% of itself, and typically moves a centre by 0.1 eV, or by 0.3 for an early metal's d and 0.7 for a metal's p."}, "notes": ["Our DFT code projects the states on free atoms' orbitals, made orthogonal by Löwdin's method, and our own script averages over energy, so counts and shares are approximate.", "A shell's centre is the mean energy of the middle 80% of its filled states, over all its element's atoms, and its marks are the means around their 10% and 90% points. Its count includes its share of the bonds, so a formally empty shell has one too.", "Energies are from the Fermi level, and states are counted down to −17 eV. A shell may have gaps between its marks, so its centre is a mean and needn't be a level. Weight in a distant band can pull a mark far out, and the centre too.", "Densities of states are of both spins, and are converged to about 5%, except beside narrow peaks and in dips. Those at the Fermi level are averaged over about 0.1 eV, so beside a steep edge they take in its tail.", "The rest of the states lies in shells that aren't named, such as most elements' outer s, or in no orbital, as between the atoms. Most metals' empty p shells aren't projected on, so their neighbours' counts and shares take in part of that weight.", "The d shells of Y and Sc are wide enough to take in part of the neighbours' states, so their weight in the filled states and at the Fermi level can be too high."], "caution": "The crystal's structure or ground state is in some doubt; see the notes after the results.", "values": {"filled_shells": {"Y 4d": {"electrons_per_atom": 2.4, "centre_eV": -1.28, "lower_mark_eV": -2.4, "upper_mark_eV": -0.3}, "Sc 3d": {"electrons_per_atom": 1.8, "centre_eV": -0.92, "lower_mark_eV": -2.1, "upper_mark_eV": -0.2}, "Zr 4d": {"electrons_per_atom": 3.2, "centre_eV": -1.13, "lower_mark_eV": -2.2, "upper_mark_eV": -0.3}}, "states_at_the_fermi_level_per_eV_per_atom": 1.07, "mean_states_per_eV_per_atom_in_ranges_from_the_fermi_level": {"−1.5 to 0 eV": 1.25, "−0.3 to 0 eV": 1.27, "0 to 0.3 eV": 1.27, "0 to 1.5 eV": 1.49}, "shares_at_the_fermi_level_percent": {"Sc 3d": 51, "Zr 4d": 27, "Y 4d": 5, "the rest": 17}, "states_at_the_fermi_level_per_eV_per_atom_of_its_element": {"Y 4d": 0.9, "Sc 3d": 0.83, "Zr 4d": 1.06}}, "structure": {"cell": {"a": 5.687, "b": 9.851, "c": 16.09, "beta": 96.77}, "sites": [["Y", "2a", 0, 0, 0], ["Sc", "4i", 0.2206, 0, 0.6601], ["Sc", "4i", 0.396, 0, 0.1678], ["Sc", "8j", 0.1139, 0.17, 0.8322], ["Sc", "8j", 0.2198, 0.333, 0.6602], ["Zr", "2d", 0, 0.5, 0.5], ["Zr", "4g", 0, 0.3334, 0], ["Zr", "4h", 0, 0.1668, 0.5]], "relaxed_in": "r²SCAN", "starting_structure": "a calculated one from the Alexandria database"}, "ground_state": {"method": "r²SCAN", "program": "our DFT code", "energy_above_hull_meV_per_atom": 66, "magnetic_order": "ferrimagnetic", "kind_of_order_is_decided_in_this_method": false}, "notes_on_the_results": {"notes": ["Within 1.5 eV of the Fermi level the density of states, per eV and atom and averaged over about 0.1 eV, is highest (1.71) at +1.15 eV. Within 1.5 eV of the Fermi level it is lowest (0.85) at the lower end of that range.", "The remaining notes are on the crystal's structure and ground state.", "The magnetic order is undecided, since the lowest states are too close to rank with confidence. DFT often gives a metal weak moments that the real one lacks, so this one's may not be real.", "In its magnetic order, a distortion shifts atoms by up to 0.01 Å, which is averaged out in the structure that is given."]}, "run_times": {"this_property": ["Our DFT code, r²SCAN single point with density of states (18 atoms, 147 k-points, 980-point k-mesh for the density of states, spin-polarised): 13 min on 16 vCPUs (AMD EPYC)."]}}